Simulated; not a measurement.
{"formula": "GaAl(BO3)2", "space_group": "R-3", "property": "relaxed structure and formation energy", "method": {"name": "r²SCAN", "program": "dft", "known_error": "On oxides and halides in our tests, it missed measured formation enthalpies by 0.07 eV per atom and volumes by 1% on average. Its competing phases and elements may have used any of our builds. Put on one zero, their energies agreed within 0.13 meV per atom in nine of ten, but about one magnetic run in fifty ended in another state."}, "notes": ["A learned potential took the relaxation's first steps, and DFT finished it. No distortion of lower symmetry was looked for, except any that an order of spins or orbitals brings, so the crystal may be unstable against one.", "The hull is built from a list of measured and predicted phases of these elements, in the same method. Most of those were relaxed by a learned potential and then loosely by DFT, which in a few left the potential's cell as it was.", "Our list of phases has no other structure of this formula, so none was compared.", "The gap in r²SCAN is typically 20 to 30% too narrow, by our tests."], "structure": {"cell": {"a": 4.519, "c": 13.97}, "sites": [["Ga", "3a", 0, 0, 0], ["Al", "3b", 0, 0, 0.5], ["B", "6c", 0, 0, 0.2482], ["O", "18f", 0.0094, 0.3092, 0.2482]], "relaxed_in": "r²SCAN", "before_relaxation": {"source": "a calculated one from the Alexandria database", "space_group": "R-3", "cell": {"a": 4.568, "c": 14.145}, "sites": [["Ga", "3a", 0, 0, 0], ["Al", "3b", 0, 0, 0.5], ["B", "6c", 0, 0, 0.2479], ["O", "18f", 0.0107, 0.3087, 0.2479]]}}, "values": {"formation_energy_eV_per_atom": -2.651, "energy_above_hull_meV_per_atom": 0, "cohesive_energy_eV_per_atom": 6.24, "band_gap_eV": 5.86, "gap_is_direct": true, "least_direct_gap_eV": 5.86, "density_g_per_cm3": 4.32, "volume_Å3_per_atom": 8.23, "magnetic_order": "none", "dimensions_of_bonding": 3, "is_polar": false, "nearest_neighbours_Å": {"B–O": 1.38, "Al–O": 1.92, "Ga–O": 2.0}, "neighbours": {"Ga": "6 O at 2.00 Å [GaO₆ octahedron]", "Al": "6 O at 1.92 Å [AlO₆ octahedron]", "B": "3 O at 1.38 Å", "O": "1 B at 1.38 Å, 1 Al at 1.92 Å and 1 Ga at 2.00 Å"}, "shortest_distances_of_other_pairs_Å": {"Ga–Al": 3.5}, "lowest_mixture_of_other_formulas": [{"formula": "GaBO3", "space_group": "R-3c", "share_of_atoms": 0.5, "formation_energy_eV_per_atom": -2.343, "structure_is_from": "the Materials Project"}, {"formula": "Al4B6O15", "space_group": "R3", "share_of_atoms": 0.312, "formation_energy_eV_per_atom": -2.88, "structure_is_from": "the Materials Project"}, {"formula": "Al8O5(BO4)(BO3)3", "space_group": "C2/m", "share_of_atoms": 0.188, "formation_energy_eV_per_atom": -3.087}], "energy_above_that_mixture_meV_per_atom": -1}, "notes_on_the_results": {"notes": ["Through its 6 O, Ga shares corners with 6 Al and 6 B. Through its 6 O, Al shares corners with 6 Ga and 6 B. Through its 3 O, B shares corners with 3 Ga and 3 Al.", "The formation energy is relative to α-Ga, fcc Al, α-rhombohedral B and O₂ molecules.", "The relaxed crystal is itself among the listed phases, one from Alexandria.", "No moments survive from a start with parallel spins.", "The band gap is direct, at Γ."]}, "run_times": {"relaxation_and_ground_state": ["The learned potential PET-MAD, first guess at the structure, which DFT may not use (10 atoms): 21 s on 4 vCPUs (AMD EPYC).", "r²SCAN single point, 2 runs (10 atoms): 7 s (100 k-points, spin-polarised) and 7 s (448 k-points) on 4 vCPUs (AMD EPYC).", "r²SCAN relaxation (10 atoms, 100 k-points, 5 steps): 8 s on 4 vCPUs (AMD EPYC).", "r²SCAN single point with band energies, 2 runs (10 atoms, 100 k-points): 6 s (bands at 3 k-points) and 9 s (bands at 138 k-points) on 4 vCPUs (AMD EPYC).", "Together these used 3.9 vCPU-minutes."]}}